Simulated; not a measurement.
{"formula": "Si3N4", "space_group": "P31c", "property": "point defect", "of": {"defect": "interstitial Cr"}, "method": {"name": "r²SCAN supercell at one k-point, searched from several starting structures in PBEsol, corrected for its size, and set against HSE06's band edges, with the energies of the states that are stable or nearly so from a larger supercell of 168 atoms", "program": "VASP 6.6.1, with our DFT code for the band edges and the permittivity, and pydefect 0.10.1 for the correction", "known_error": "Twenty-nine levels of Ti to Cu, nearly all in tetrahedral semiconductors, were 0.2 eV from measured ones on average, but both in gaps of over 3.5 eV were 0.8 too high; formation energies were 0.5 eV off for Schottky and Frenkel pairs, nearly all in halides, and a like calculation of neutral oxygen vacancies was 0.8 eV off; those tests had no larger supercell."}, "notes": ["Charges from +4 to −4 were calculated, in a supercell of 84 atoms whose images lie 9.6 Å apart. There, at one mean-value k-point, away from Γ, VASP relaxed 77 defect structures with PBEsol, and then, with r²SCAN, the best at each charge that the defect held. A relaxation stops, often at its first step in the second functional, once it is predicted to gain under 4 meV more in the first or 8 meV in the second, and that gain is counted. One that runs out of steps may have up to 50 meV left. The size correction (after Kumagai and Oba) uses a static permittivity of 7.6 to 7.8 by axis.", "The remaining notes are on the crystal's structure and ground state.", "The gap in r²SCAN is typically 20 to 30% too narrow, by our tests."], "caution": "Some of these results are doubtful; see the notes after them.", "structure": {"cell": {"a": 7.752, "c": 5.62}, "sites": [["Si", "6c", 0.082, 0.5125, 0], ["Si", "6c", 0.0863, 0.8329, 0.2921], ["N", "2a", 0, 0, 0.2927], ["N", "2b", "1/3", "2/3", 0.9444], ["N", "6c", 0.0034, 0.6852, 0.0386], ["N", "6c", 0.0455, 0.3902, 0.2727]], "relaxed_in": "r²SCAN", "starting_structure": "a calculated one from the Materials Project"}, "values": {"host_band_gap_eV": 6.13, "stable_charges": [3, 2, 1, -2, -3], "further_charges_may_be_stable": true, "transition_levels": [{"charges": "+3/+2", "above_valence_band_eV": 0.07, "below_conduction_band_eV": 6.06}, {"charges": "+2/+1", "above_valence_band_eV": 2.06, "below_conduction_band_eV": 4.08}, {"charges": "+1/-2", "above_valence_band_eV": 5.36, "below_conduction_band_eV": 0.78}, {"charges": "-2/-3", "above_valence_band_eV": 5.58, "below_conduction_band_eV": 0.55}], "formation_energy_with_fermi_level_at_valence_band_top_eV": {"+3": -2.44, "+2": -2.37, "+1": -0.31, "0": 5.12, "-1": 10.55, "-2": 15.76, "-3": 21.34, "-4": 27.81}, "formation_energy_with_fermi_level_in_mid_gap_eV": 2.76, "growth_for_these_energies": {"favours_the_defect": "most", "chemical_potentials_from_elements_at_0_K_eV": {"Cr": 0.0}, "in_equilibrium_with": ["elemental Cr"]}, "unpaired_electrons": {"+3": 3, "+2": 4, "+1": 5, "-2": null, "-3": 3}, "capture_of_a_carrier": {"charge_before": 2, "captures": "electron", "zero_phonon_line_eV": 4.08, "relaxation_energy_eV": 1.03, "mean_phonon_energy_meV": 64, "huang_rhys_factor": 16.1, "classical_barrier_to_nonradiative_capture_eV": 2.25, "emission_peak_if_radiative_eV": 3.04, "emission_width_at_300_K_eV": 0.66}}, "ground_state": {"method": "r²SCAN", "program": "our DFT code", "energy_above_hull_meV_per_atom": 0, "magnetic_order": "none"}, "notes_on_the_results": {"notes": ["Aligned by the mean electrostatic potential, HSE06's valence-band top lies 0.70 eV below r²SCAN's, and its conduction-band bottom 0.10 eV above r²SCAN's, whose gap is 5.33 eV with the supercell's settings. Unless it is said below, a deep level stays put while those edges move, so its depth changes by that edge's shift.", "With r²SCAN, VASP also relaxed the states that are stable or nearly so in a larger supercell, of 168 atoms whose images lie 13.4 Å apart, and corrected them likewise. That changed their energies by +0.04 eV at +3, +0.04 eV at +2, 0.00 eV at +1, +0.01 eV at 0, +0.05 eV at −1, −0.02 eV at −2 and +0.19 eV at −3. The results include those changes, while the structures, the relaxation that follows a capture and any other state's energy are the first cell's. Counting from the valence-band top, the first cell alone gave (+3/+2) at 0.08 eV; (+2/+1) at 2.10 eV; (+1/−2) at 5.36 eV; (−2/−3) at 5.37 eV. A still larger cell might move (−2/−3) by up to as much again, either way.", "The level (+1/−2) takes more than one electron at once (negative U), and there the charge 0 lies 0.07 eV higher and −1 lies 0.14 eV higher.", "At a charge of +3, with three unpaired electrons and 93% of the atoms' spin on one Cr, it has 5 N at 2.06 to 2.35 Å and 1 Si at 2.44 Å. At a charge of +2, with four unpaired electrons and 95% of the atoms' spin on one Cr, it has 4 N at 2.14 to 2.42 Å and 1 Si at 2.57 Å. At a charge of +1, with five unpaired electrons and 96% of the atoms' spin on one Cr, it has 7 N at 2.26 to 2.67 Å. At a charge of −2, with two unpaired electrons and 91% of the atoms' spin on one Cr, it has 4 N at 2.07 to 2.39 Å and 5 Si at 2.24 to 2.45 Å, and one N atom has moved 0.7 Å away from it. At a charge of −3, with three unpaired electrons and 90% of the atoms' spin on one Cr, it has 3 N at 2.22 to 2.40 Å and 6 Si at 2.29 to 2.70 Å, and one N atom has moved 1.1 Å away from it.", "At a charge of −4 it or the atoms near it can rearrange, but the best such structure that was found misses being stable by 0.33 eV where it comes nearest: it has 4 N at 2.17 to 2.52 Å and 6 Si at 2.20 to 2.61 Å, and one N atom has moved 0.8 Å away from it.", "At a charge of +2 the defect can capture an electron from the conduction-band bottom, which frees 4.08 eV. The atoms then move, by 3.4 amu^½ Å in mass-weighted distance, and give 1.03 eV to phonons, so the emission peaks at 3.04 eV. Of that relaxation, 0.23 eV is the correction for the cell's size, mostly for the ions' polarisation beyond it. The motion and its forces are only those within the cell. By the forces that set off that motion, the phonons' mean energy is 64 meV, and so the Huang–Rhys factor is 16. That makes the band 0.61 eV wide at half its height in the cold, and 0.66 eV at 300 K. The two states' parabolas cross 2.2 eV up, which is the classical barrier to capture without light. Any error in HSE06's gap passes into these energies. Stiff modes rule the phonons' mean energy, so the Huang–Rhys factor is a lower bound. This isn't the light of a transition within Cr's own d or f shells, which wasn't calculated. The electron is taken from its band's edge, though by this method it first traps itself in this crystal, by 0.36 eV, which would lower the zero-phonon line by as much. In our tests in GaN, this method's emission peaks were 0.15 to 0.9 eV too low.", "At a charge of +2 at least one starting structure didn't settle, or rearranged the whole cell, and is left out. Where Cr has a partly filled d or f shell, its levels are less sure, since r²SCAN misplaces such a shell. The spin isn't settled, since in the first supercell, with four unpaired electrons the charge of −2 lies only about 0.06 eV higher than with two. That near the valence-band top, and at so high a charge, (+3/+2) may not lie in the gap at all, given the error of the correction for the cell's size.", "With the Fermi level at the valence-band top, the formation energy is 0.92 eV at a charge of +4. By these runs that charge is never stable, and in a larger cell the defect may not keep it.", "With the Fermi level less than 1.18 eV above the valence-band top its energy is below zero, so it would form until it had pushed the Fermi level back.", "The size correction reaches 3.0 eV in the first supercell, so the energy at a charge of +3 and −4 is less sure. The level (+3/+2) lies inside r²SCAN's own valence band, and would leave the gap if it moved with that edge to HSE06's. By this method, the last hole at a charge of +3 is bound hardly more deeply, if at all, than one that traps itself in the perfect crystal, which gains perhaps 0.29 eV with its self-interaction avoided. So it may belong or pass to the host, and that charge may not be stable. Only its likeliest places were calculated, so a lower one may have been missed. Only the nearest neighbours are listed, so longer bonds may be left out. HSE06 often makes so wide a gap too narrow, by a few tenths of an eV or, in the widest, by over 2 eV, so levels may lie further from one edge or both than is given, and one just inside the true gap may be missed. The edges' error also passes into the formation energies of charged states, and of those with a shallow or localised carrier.", "Another form of this crystal is 3 meV per atom lower, so this one may be unstable to a distortion that this supercell can't hold.", "The functionals r²SCAN and HSE06 agree that this defect can turn positive (a donor level) or negative (an acceptor level), but not on its charges: in r²SCAN it is stable at a charge of +3, +2, +1, −2 and −3; in HSE06 at +2, +1 and −3. A level counts here however deep it is, and needn't dope the crystal. Further charges may be stable in each. The one level that can be compared is (+2/+1): r²SCAN and HSE06 put it 34% and 33% of the way up their gaps, and differ by 1% of the gap. These results aren't independent: the hybrid starts from r²SCAN's structures and spins and tries no other charge, and r²SCAN takes HSE06's band edges. The defect wasn't calculated in DD-RSH-CAM.", "Across a series of dopants between the atoms in this crystal, r²SCAN, HSE06 and DD-RSH-CAM agree on the trend of the levels that all three give as values. Among 6 dopants, 23 pairs of those levels have the same charges and lie at least 5% of the gap apart in some functional, and all three put 23 of these pairs in the same order. That leaves out any level that one of them doesn't settle, on which they may agree less. On whether a dopant can turn positive, negative, both or neither anywhere in the gap, they agree for 6 of the 6 whose stable charges all three give."]}, "run_times": {"this_property": ["Our DFT code, r²SCAN single point (28 atoms, 36 k-points): 8 s on 4 vCPUs (AMD EPYC).", "Our DFT code, HSE06 single point with band energies (28 atoms, 24 k-points, bands at 1 k-point): 51 s on 16 vCPUs (AMD EPYC).", "Our DFT code, r²SCAN single point with band energies (28 atoms, 80 k-points, bands at 4 k-points): 10 s on 4 vCPUs (AMD EPYC).", "Our DFT code, r²SCAN DFPT Γ-point phonons, permittivity and Born charges with their ground state (28 atoms, 36 k-points, further k-points of its own for the field's response): 52 s on 16 vCPUs (AMD EPYC).", "pydefect, finite-size charge corrections, 84 runs: 1 to 3 s each on 4 vCPUs (AMD EPYC), summing to 3.1 min.", "Its runs, timed or not, include those on the perfect crystal, and any on an element, but not those behind its hull of competing phases."]}}